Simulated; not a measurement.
{"formula": "Ca2NiVO6", "space_group": "P2_1/m", "property": "electric field gradients and quadrupole couplings", "method": {"name": "r²SCAN+U (U = 2.4 eV on Ni and 1 eV on V)", "program": "our DFT code", "known_error": "In our tests on 74 crystals, none a known magnet or with a U, 83 quadrupole couplings lay typically 10% from the measured ones, but small ones can be far off, and in four salts with nearly degenerate d orbitals Fe's Mössbauer splittings were mostly 1.6 to 3 times too large."}, "notes": ["The gradients are for atoms at rest. Vzz is the tensor's principal value of largest size. A coupling is the size of eQVzz/h, for the isotope's tabulated quadrupole moment Q (Stone, IAEA, INDC(NDS)-0833, 2021). A site's number counts its element's sites in the structure's order.", "The gradient at Ni is less sure than the known error says. In our repeats of gradients over 0.3 × 10²¹ V/m² that passed our other checks, our DFT code's and VASP's sizes differed by over a quarter at 17 of 48 sites of Ni and 12 of 44 of Ir, against 4% of all others.", "The gradients are those of the magnetic state, whose order, uneven filling of the orbitals or slight distortion can give a site a gradient or an asymmetry that the structure's symmetry forbids. Where it makes a site's atoms differ, the largest is given. An NQR line leaves out the hyperfine field of that order, which would split it.", "The remaining notes are on the crystal's structure and ground state.", "r²SCAN+U can choose the wrong magnetic order, or give one to a crystal that really has none."], "caution": "The crystal's structure or ground state is in some doubt; see the notes after the results.", "structure": {"cell": {"a": 5.292, "b": 7.45, "c": 5.356, "beta": 90.36}, "sites": [["Ca", "2e", 0.0059, 0.25, 0.4525], ["Ca", "2e", 0.4906, 0.25, 0.962], ["Ni", "2a", 0, 0, 0], ["V", "2d", 0.5, 0, 0.5], ["O", "2e", 0.57, 0.25, 0.5143], ["O", "2e", 0.9204, 0.25, 0.0185], ["O", "4f", 0.2222, 0.0366, 0.7025], ["O", "4f", 0.2973, 0.0366, 0.2214]], "relaxed_in": "r²SCAN+U (U = 2.4 eV on Ni and 1 eV on V)", "starting_structure": "a calculated one from the Open Quantum Materials Database"}, "values": {"sites": {"Ca1": {"Vzz_1e21_V_per_m2": -2.31, "asymmetry": 0.35, "isotope": "43Ca", "quadrupole_coupling_size_MHz": 2.28, "highest_NQR_line_MHz": 0.482}, "Ca2": {"Vzz_1e21_V_per_m2": -2.05, "asymmetry": 0.43, "isotope": "43Ca", "quadrupole_coupling_size_MHz": 2.02, "highest_NQR_line_MHz": 0.424}, "Ni": {"Vzz_1e21_V_per_m2": 1.59, "asymmetry": 0.53, "isotope": "61Ni", "quadrupole_coupling_size_MHz": 6.21, "highest_NQR_line_MHz": 3.25}, "V": {"Vzz_1e21_V_per_m2": 3.43, "asymmetry": 0.14, "Vzz_axis": "towards a neighbouring O", "isotope": "51V", "quadrupole_coupling_size_MHz": 4.31, "highest_NQR_line_MHz": 0.922}, "O1": {"Vzz_1e21_V_per_m2": 5.14, "asymmetry": 0.1, "isotope": "17O", "quadrupole_coupling_size_MHz": 3.18, "highest_NQR_line_MHz": 0.953}, "O2": {"Vzz_1e21_V_per_m2": 15.8, "asymmetry": 0.2, "isotope": "17O", "quadrupole_coupling_size_MHz": 9.78, "highest_NQR_line_MHz": 2.91}, "O3": {"Vzz_1e21_V_per_m2": 6.41, "asymmetry": 0.39, "isotope": "17O", "quadrupole_coupling_size_MHz": 3.97, "highest_NQR_line_MHz": 1.16}, "O4": {"Vzz_1e21_V_per_m2": 7.11, "asymmetry": 0.28, "isotope": "17O", "quadrupole_coupling_size_MHz": 4.4, "highest_NQR_line_MHz": 1.3}}}, "ground_state": {"method": "r²SCAN+U", "program": "our DFT code", "energy_above_hull_meV_per_atom": 102, "magnetic_order": "ferromagnetic", "kind_of_order_is_decided_in_this_method": false}, "notes_on_the_results": {"notes": ["Among the atoms of V, Vzz lies along 2 different directions.", "By Löwdin's projections, V's d orbitals hold 3.16 electrons, and dxy + dx²−y² − (dxz + dyz)/2 − dz² is +0.05, with z along the axis of Vzz. These counts move charge from anions to cations, so they compare only between sites with like neighbours, and to about 0.03 electron. A positive imbalance makes Vzz more positive, but uneven p orbitals, which aren't counted, often outweigh it.", "At Ca1, Ca2, Ni, O1, O2, O3 and O4, a coarser mesh of k-points may change the gradient by up to a quarter, or by 0.04 × 10²¹ V/m² where it is small.", "The remaining notes are on the crystal's structure and ground state.", "The magnetic order is undecided, since the lowest states are too close to rank with confidence.", "The electrons with a U may settle in several states, and this is the lowest that a search found in this cell.", "The crystal comes out as a metal with its U, which suits insulators: a U favours moments, and an order of charges or orbitals that would open a gap can be missed."]}, "run_times": {"this_property": ["Our DFT code, r²SCAN+U single point with electric field gradients, 2 runs (20 atoms, spin-polarised): 67 s (420 k-points) and 1.9 min (864 k-points) on 16 vCPUs (AMD EPYC).", "Our DFT code, r²SCAN+U single point (20 atoms, 448 k-points, spin-polarised): 61 s on 16 vCPUs (AMD EPYC).", "Together these used 65 vCPU-minutes."]}}